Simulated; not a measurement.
{"formula": "V2CrSi", "space_group": "Ama2", "property": "plasma frequency and Fermi velocity", "method": {"name": "r²SCAN", "program": "The DFT code and BoltzTraP2 26.3.1", "known_error": "In our tests on 28 metals, its plasma frequencies missed the measured ones by 13% in the median and were mostly too high, most of all in the magnets Fe and FeSn, at 1.7 and 2.6 times the measured."}, "notes": ["BoltzTraP2 interpolated the bands from 2223 irreducible k-points. The sums over the Fermi surface are at 300 K, without spin–orbit coupling. The plasma frequency is Drude's, unscreened. All electrons are taken to have one mean free path λ, which isn't calculated. Correlations that make electrons heavier are left out."], "values": {"plasma_frequency_eV": 1.97, "rms_fermi_velocity_1e5_m_per_s": 2.11, "resistivity_times_mean_free_path_1e-16_ohm_m2": 28.2, "lowest_plasma_frequency_eV": 1.92, "highest_plasma_frequency_eV": 2.03, "resistivity_times_mean_free_path_along_best_axis_1e-16_ohm_m2": 26.5, "resistivity_times_mean_free_path_along_worst_axis_1e-16_ohm_m2": 31.9}, "structure": {"cell": {"a": 4.593, "b": 6.521, "c": 6.517}, "sites": [["V", "4a", 0, 0, 0], ["V", "4b", 0.25, 0.1254, 0.3762], ["Cr", "4b", 0.25, 0.3745, 0.1264], ["Si", "4b", 0.25, 0.2499, 0.7505]], "relaxed_in": "r²SCAN", "starting_structure": "a calculated one from the Open Quantum Materials Database"}, "ground_state": {"method": "r²SCAN", "program": "dft", "energy_above_hull_meV_per_atom": 0, "magnetic_order": "none"}, "notes_on_the_results": {"notes": ["The plasma frequency is 2.03 eV along c, 1.97 along b and 1.92 along a, with a root mean square of 1.97. On their own k-mesh, these sums have 0.41 states per eV and atom at the Fermi level.", "The resistivity times λ is 26.5 × 10⁻¹⁶ Ω m² along c, 26.8 along b and 31.9 along a, with a harmonic mean of 28.2."]}, "run_times": {"this_property": ["r²SCAN single point with band energies (8 atoms, 432 k-points, bands at 124 k-points): 20 s on 4 vCPUs (AMD EPYC).", "r²SCAN single point with band energies, 7 runs (8 atoms, 432 k-points): from 13 s (bands at 320 k-points) to 29 s (bands at 1,111 k-points) on 16 vCPUs, summing to 2.3 min.", "BoltzTraP2, band interpolation and Boltzmann transport, 4 runs (8 atoms, 10 bands): from 4 s (124 irreducible k-points) to 34 s (2,223 irreducible k-points) on 4 vCPUs (AMD EPYC), summing to 49 s.", "Together these used 42 vCPU-minutes."]}}